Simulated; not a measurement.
{"film": "amorphous In–Sb oxide (In:Sb = 5:1)", "defect": "one H in an oxygen vacancy", "method": "Plane-wave PAW DFT in our DFT code, at the one k-point (¼, ¼, ¼) and at the film's own fixed lattice. r²SCAN found the structures, with the middle of a smooth cutoff at 330 eV in the searches and then at 540 eV. HSE06, DD-PBE0 and HISS are single points at those structures, at 510 eV. DD-PBE0 has 1/ε∞ = 0.25 of exact exchange, by the film's calculated ε∞, and HISS is a double range-separated hybrid. An even number of electrons was relaxed without spin, and then tested for a lower magnetic state in r²SCAN, but in the hybrids only at saddles with a narrow gap. \"HSE06, relaxed\" is no single point, but has each structure converged again in HSE06. At each charge DFT relaxed starting structures about the site, and for a full shell that stayed there a learned potential proposed more. The lowest form at the site was taken, which needn't be the lowest in the cell. Where hops were searched, it then settled, step by step, into any lower minimum that it reaches with its electrons kept, either over less than 0.2 eV or, if that minimum is no hop away, by a way no higher than its lowest hop. Values are for the settled form unless they say otherwise. Only forms with the H on metal were searched, and a hydroxyl beside trapped electrons may lie lower, as one did by 1.1 eV in r²SCAN in a cell of amorphous SnO₂. Further electrons count as the defect's if a metal within 4.2 Å of the H has a good share of them, so their trap may be a new bond beside it. Some starts at −1 moved metals, an O or the H by 1 to 3 Å to make room for one, and how fast such a form arises is unknown. The learned potential followed up only the first round of those starts, and only where that gave a new or lower form. A formation energy has the Fermi level at the conduction edge, counts O from ½O₂ and H from ½H₂ at rest, and has Kumagai and Oba's correction for a charge's images. A level (q/q′) is the Fermi level at which those charges tie. Levels are counted from the same method's conduction edge in the perfect cell, with its atoms at rest, so a negative one is in the gap and a positive one in the band. A hop moves an O or H by over 1.5 Å to another site, or changes what an H is bonded to. It keeps any trapped electrons at every minimum and saddle on its way, and in r²SCAN has a barrier back of at least 0.15 eV. Its barrier is r²SCAN's highest saddle over the start, with no zero-point energy or correction for images. Where it has several, those within 0.1 eV of that one were tested too, and some lower ones, as where its prefactor is large. Its rate adds the waiting time over any of them that lengthens the wait by a quarter or more in some method. An untested one may still be the slowest. A rate is along that one way, and counts no time in any minimum but the start. A hop's end may fall further. A single hop may be undone, so these aren't the activation energies of diffusion. Rates are from harmonic transition-state theory with quantum modes and no thermal expansion, times Skodje and Truhlar's tunnelling factor for a parabolic barrier. A prefactor is one saddle's rate divided by exp(−barrier/kT), so it includes the zero-point energy, which the barrier leaves out. Every method's rate has r²SCAN's prefactor, in which any other mode within 15 cm⁻¹ of zero counts as 15. A site that has no such form, as one that traps nothing, has no value. A hop is a site's lowest of its sort in r²SCAN, even where the defect would sooner ionise. A site has no value where none of that sort was converged, and may have none where its search suggests a lower one, so those that have one needn't be typical. Nor has it one in a method in which the hop is shallow, with a filled level at its start or a counted saddle over the conduction edge or within 0.3 eV of it. Two sites of a cell that give the same values, as where they lead to one form, count once. Each quantity is over the sites that have it in all the methods shown, and a method that lacks over a fifth of its sites isn't shown. Sites are grouped by the metals about the vacant site, the hydroxyl's O or the hydride, and for a level about the O that was taken out.", "film's_making": "The film is modelled by 6 cubic and periodic cells of 160 atoms, with no surface and no hydrogen of their own. They're fully oxidised (In at +3, Sb at +5), so no cation dopes them, and they have no carriers. A learned potential cooled each from a melt, at 30 K/ps from 1,900 to 700 K, at no pressure. Its cations began mixed at random, and cells so small can't show whether they would separate. 4 more of this film's cells were dropped for an O–O bond. r²SCAN relaxed the cells to zero pressure, though a cube keeps a shear stress, mostly of 1 to 2 GPa, and aged them: it put a vacancy (neutral, and +2) or a proton at each O, or a hydride beside each metal atom, relaxed, undid that and relaxed again, and kept forms that were over 0.04 eV lower with no O–O or metal–metal bond. A wider search can still find lower ones. A sputtered or ALD film isn't made so, and its structure may differ.", "known_errors": {"levels": "A random sample of defects was repeated, across some tens of amorphous oxides of In or Sn with various other cations. At the same structures, 34 r²SCAN levels differed in VASP by 0.03 eV, and 70 formation energies by 0.05 (root mean squares; 2 and 4% of the gap). From each method's conduction edge, 136 levels lay on average 0.53 eV higher in r²SCAN than in the RPA with G₀W₀'s edge, and 0.38 higher in HSE06 (20 and 14% of G₀W₀'s gap). DD-PBE0's and HISS's differed from the RPA's by 2 and 4% of it (root mean squares), though their gaps are 19 and 23% wider. None of those was a one-electron level, or that of a hydroxyl's own search. The following tests are of the same methods in amorphous In–Ga–Zn oxides, and not in this film. At 34 sites r²SCAN's search was repeated with twice the effort and another seed. Of their 60 forms, 49 kept their energy within 0.05 eV. Seven came out lower, by up to 0.4 eV (about 30% of r²SCAN's gap), and four higher, by up to 0.75. Forms in five compositions were relaxed again in cells eight times as large, in r²SCAN at the lower cutoff and with no new search. Some bare vacancies then gave their electrons to the band, and fell by 0.4 to 1.5 eV (30% of r²SCAN's gap or more), so the small cell can hold forms that a film wouldn't. They were all three neutral ones whose filled level lay within 0.3 eV of the conduction edge, three of 13 from there to 0.7, and seven of nine at +1 within 0.6, but none of 13 deeper forms. With electrons kept at the defect, 39 levels moved by 0.05 eV (root mean square; 4% of that gap), and 81 formation energies by 0.06, but 20 others, in which more than five atoms move over 0.5 Å, by 0.18 (15%). Those tests were made before starts that rearrange the film were added at −1. With about twice the starts, that form's energy then stayed within 0.05 eV at 11 of 16 sites, fell at two, by up to 0.7 eV (about half of r²SCAN's gap), and rose at three, by up to 0.5. In cells eight times as large, 20 forms with two electrons trapped beside one H were relaxed again too. Five of the nine whose filled level lay over r²SCAN's conduction edge or within 0.3 eV of it gave them to the band, but none of 11 deeper ones. With their electrons kept, their levels moved by 0.05 eV (root mean square; 3% of r²SCAN's gap).", "hops": "A random sample of defects was repeated, across some tens of amorphous oxides of In or Sn with various other cations. At the same structures, 55 r²SCAN barriers differed in VASP by 0.04 eV (root mean square; 5% of their mean). Against the RPA at the same structures, 227 barriers differed by 14% of their mean in r²SCAN, 8% in HSE06, 7% in DD-PBE0 and 18% in HISS (root mean squares). On average r²SCAN's were 7% lower, and HISS's 7% higher. The following tests are of the same methods in amorphous In–Ga–Zn oxides, and not in this film. At 34 sites r²SCAN's search was repeated with twice the effort and another seed. Of their 50 lowest barriers, 37 stayed within 0.05 eV. The rest moved by a median of 24%, and three several-fold, mostly as the defect began in another form. At the full cutoff and with opposite finite differences, 12 hops' r²SCAN prefactors moved by 0.08 of a decade (root mean square; 20%), but the harmonic approximation itself wasn't tested. Converged again in cells eight times as large, in r²SCAN at the lower cutoff, 61 barriers moved by 0.10 eV (root mean square; 12% of their mean), and most where the defect rearranges the film widely. Nine more had saddles whose filled level lay over r²SCAN's conduction edge or within 0.3 eV of it, and at least four of those ionised. Even with their electrons kept at the defect, the nine fell by 25% on average (17% in HSE06 at those structures), and two by over 75%."}, "lab_check": {"levels": "Nothing that this method gives for defects in this film has been checked against measurements. Against six measured amorphous oxides with Sn or Mg, HSE06's gaps were on average 31% too narrow, and HISS's and DD-PBE0's 12 and 15% off (root mean squares). What follows is of the same method in oxides of In, Ga and Zn alone. We found no measured thermodynamic level or formation energy of this defect in an amorphous film, so those and their trends with composition are unchecked. In crystalline ZnO, r²SCAN makes H on an O site a shallow donor, as is observed. Five of hydrogen's harmonic wavenumbers in crystalline ZnO and In₂O₃ were 5.3% from measured ones in r²SCAN (root mean square, with the stretches' anharmonicity taken out), which just misses our bar of 5%. This defect's two were 8% low and 5% high. HSE06's gap of amorphous InGaZnO₄ is 21% under measured ones, and DD-PBE0's and HISS's are 8 to 9% over.", "hops": "Nothing that this method gives for defects in this film has been checked against measurements. Against six measured amorphous oxides with Sn or Mg, HSE06's gaps were on average 31% too narrow, and HISS's and DD-PBE0's 12 and 15% off (root mean squares). What follows is of the same method in oxides of In, Ga and Zn alone. We found no measured barrier or rate that is known to be this defect's, so these values are unchecked. Models of films' anneals and transistors' drift that were built on like calculations have missed their tests against measurements."}, "density_g/cm³": 6.74, "sites": "6 in 6 cells, each chosen at random, apart from its cell's others", "of_which_are_in_a_lower_form_of_their_cell,_to_which_the_defect_led,_and_needn't_be_typical": 1, "mean_gap_eV": {"r²SCAN": 1.06, "HSE06": 2.03, "DD-PBE0": 2.72, "HISS": 2.98, "HSE06, relaxed": 2.12}, "sites_that_trap_no_further_electrons_in_r²SCAN,_which_alone_searched_them": 0, "other_sites_by_their_stable_charge_at_the_conduction_edge,_before_any_hop": {"r²SCAN": {"+1": 6}, "HSE06": {"+1": 6}, "DD-PBE0": {"+1": 6}, "HISS": {"+1": 6}, "HSE06, relaxed": {"+1": 6}}, "sites_whose_lowest_way_out_found_in_r²SCAN_is_to_ionise,_by_charge": {"+1": 2}, "the level (+1/−1) from the conduction edge, in eV": {"sites": 6, "mean": {"r²SCAN": 0.97, "HSE06": 0.81, "DD-PBE0": 0.5, "HSE06, relaxed": 0.75}, "standard_deviation": {"r²SCAN": 0.09, "HSE06": 0.11, "DD-PBE0": 0.11, "HISS": 0.14, "HSE06, relaxed": 0.11}, "least": {"r²SCAN": 0.87, "HSE06": 0.66, "DD-PBE0": 0.35, "HISS": 0.27, "HSE06, relaxed": 0.61}, "most": {"r²SCAN": 1.12, "HSE06": 0.97, "DD-PBE0": 0.67, "HISS": 0.59, "HSE06, relaxed": 0.92}, "note": "At 3 of those 6 sites it rests on a form that is shallow in r²SCAN, with a filled level over the conduction edge or within 0.3 eV of it, and half or more of such forms ionised in a larger cell of an In–Ga–Zn oxide."}, "the level (+1/−1) from the conduction edge once each charge has made the most downhill of its lowest few hops, if any, in eV": {"sites": 6, "mean": {"r²SCAN": 1.27, "HSE06": 1.15, "DD-PBE0": 0.84, "HISS": 0.76, "HSE06, relaxed": 1.1}, "standard_deviation": {"r²SCAN": 0.2, "HSE06": 0.17, "DD-PBE0": 0.17, "HISS": 0.14, "HSE06, relaxed": 0.17}, "least": {"r²SCAN": 0.9, "HSE06": 0.85, "HISS": 0.58, "HSE06, relaxed": 0.79}, "most": {"r²SCAN": 1.45, "HSE06": 1.32, "DD-PBE0": 1.01, "HISS": 0.94, "HSE06, relaxed": 1.27}, "note": "At 3 of those 6 sites it rests on a form that is shallow in r²SCAN, with a filled level over the conduction edge or within 0.3 eV of it, and half or more of such forms ionised in a larger cell of an In–Ga–Zn oxide."}, "the formation energy at charge +1, in eV": {"sites": 6, "mean": {"r²SCAN": 2.63, "HSE06": 2.62, "DD-PBE0": 2.94, "HISS": 3.31, "HSE06, relaxed": 2.69}, "standard_deviation": {"r²SCAN": 0.33, "HSE06": 0.34, "DD-PBE0": 0.35, "HISS": 0.38, "HSE06, relaxed": 0.34}, "least": {"r²SCAN": 2.23, "HSE06": 2.1, "DD-PBE0": 2.41, "HISS": 2.67, "HSE06, relaxed": 2.15}, "most": {"r²SCAN": 3.05, "HSE06": 3.01, "DD-PBE0": 3.33, "HISS": 3.68, "HSE06, relaxed": 3.06}}, "the formation energy at charge −1, in eV": {"sites": 6, "mean": {"r²SCAN": 4.57, "HSE06": 4.24, "DD-PBE0": 3.94, "HISS": 4.22, "HSE06, relaxed": 4.19}, "standard_deviation": {"r²SCAN": 0.19, "HSE06": 0.25, "DD-PBE0": 0.24, "HISS": 0.34, "HSE06, relaxed": 0.24}, "least": {"r²SCAN": 4.38, "HSE06": 3.99, "DD-PBE0": 3.69, "HISS": 3.85, "HSE06, relaxed": 3.94}, "most": {"r²SCAN": 4.84, "HSE06": 4.68, "DD-PBE0": 4.37, "HISS": 4.81, "HSE06, relaxed": 4.6}, "note": "At 3 of those 6 sites it rests on a form that is shallow in r²SCAN, with a filled level over the conduction edge or within 0.3 eV of it, and half or more of such forms ionised in a larger cell of an In–Ga–Zn oxide."}, "the trapped electrons' Kohn–Sham level, where it's the highest filled one, at charge −1, from the conduction edge, in eV": {"sites": 6, "mean": {"r²SCAN": -0.24, "HSE06": -0.86, "DD-PBE0": -1.52, "HISS": -1.48, "HSE06, relaxed": -0.96}, "standard_deviation": {"r²SCAN": 0.22, "HSE06": 0.27, "DD-PBE0": 0.28, "HISS": 0.33, "HSE06, relaxed": 0.22}, "least": {"r²SCAN": -0.5, "HSE06": -1.16, "DD-PBE0": -1.83, "HISS": -1.83, "HSE06, relaxed": -1.22}, "most": {"r²SCAN": 0.05, "HSE06": -0.45, "DD-PBE0": -1.1, "HISS": -0.97, "HSE06, relaxed": -0.66}, "note": "It leaves out any site whose level is buried in the valence band in one of these methods, and so may be too shallow. At 3 of those 6 sites it rests on a form that is shallow in r²SCAN, with a filled level over the conduction edge or within 0.3 eV of it, and half or more of such forms ionised in a larger cell of an In–Ga–Zn oxide."}, "the energy of filling the same site's vacancy from H₂, from charge 0 to +1, for each H and with electrons at the conduction edge, in eV": {"sites": 4, "mean": {"r²SCAN": -0.48, "HSE06": -0.33, "DD-PBE0": -0.04, "HISS": -0.13}, "standard_deviation": {"r²SCAN": 0.21, "HSE06": 0.34, "DD-PBE0": 0.35, "HISS": 0.47}, "least": {"r²SCAN": -0.78, "HSE06": -0.8, "DD-PBE0": -0.51, "HISS": -0.75}, "most": {"r²SCAN": -0.28, "HSE06": 0.02, "DD-PBE0": 0.32, "HISS": 0.41}}, "the energy of filling the same site's vacancy from H₂, from charge +2 to +1, for each H and with electrons at the conduction edge, in eV": {"sites": 4, "mean": {"r²SCAN": 0.51, "HSE06": 0.31, "DD-PBE0": -0.01, "HISS": -0.3}, "standard_deviation": {"r²SCAN": 0.57, "HSE06": 0.64, "DD-PBE0": 0.65, "HISS": 0.74}, "least": {"r²SCAN": -0.27, "HSE06": -0.49, "DD-PBE0": -0.8, "HISS": -1.13}, "most": {"r²SCAN": 1.1, "HSE06": 1.05, "DD-PBE0": 0.73, "HISS": 0.55}}, "the barrier of the lowest hop found at charge +1 (from H on metal to a hydroxyl), in eV": {"sites": 6, "mean": {"r²SCAN": 0.86, "HSE06": 0.91, "DD-PBE0": 0.92, "HISS": 1.1, "HSE06, relaxed": 0.9}, "standard_deviation": {"HSE06": 0.57, "DD-PBE0": 0.58, "HISS": 0.64, "HSE06, relaxed": 0.57}, "least": {"r²SCAN": 0.49, "DD-PBE0": 0.47}, "most": {"r²SCAN": 1.82, "HSE06": 1.91, "DD-PBE0": 1.93, "HISS": 2.14, "HSE06, relaxed": 1.89}, "note": "In r²SCAN the defect would probably ionise first at 2 of them."}, "log10 of the rate per second of the lowest hop found at charge +1 (from H on metal to a hydroxyl), at 100 °C": {"sites": 6, "mean": {"r²SCAN": 2.4, "HSE06": 1.7, "DD-PBE0": 1.6, "HISS": -1.0, "HSE06, relaxed": 1.8}, "standard_deviation": {"r²SCAN": 7.0, "HSE06": 7.5, "DD-PBE0": 7.5, "HISS": 8.0, "HSE06, relaxed": 7.4}}, "log10 of the rate per second of the lowest hop found at charge +1 (from H on metal to a hydroxyl), at 250 °C": {"sites": 6, "mean": {"r²SCAN": 5.3, "HSE06": 4.9, "DD-PBE0": 4.8, "HISS": 3.0, "HSE06, relaxed": 5.0}, "standard_deviation": {"r²SCAN": 5.0, "HSE06": 5.3, "DD-PBE0": 5.4, "HISS": 5.7, "HSE06, relaxed": 5.3}}, "log10 of the rate per second of the lowest hop found at charge +1 (from H on metal to a hydroxyl), at 400 °C": {"sites": 6, "mean": {"r²SCAN": 7.1, "HSE06": 6.7, "DD-PBE0": 6.6, "HISS": 5.3, "HSE06, relaxed": 6.8}, "standard_deviation": {"r²SCAN": 3.9, "HSE06": 4.1, "DD-PBE0": 4.2, "HISS": 4.4, "HSE06, relaxed": 4.1}}, "the barrier of the lowest hop found at charge +1 (H moves among the metals), in eV": {"sites": 4, "mean": {"r²SCAN": 1.75, "HSE06": 1.75, "DD-PBE0": 1.75, "HISS": 1.9, "HSE06, relaxed": 1.71}, "standard_deviation": {"r²SCAN": 0.65, "HSE06": 0.64, "DD-PBE0": 0.65, "HISS": 0.67, "HSE06, relaxed": 0.61}, "least": {"r²SCAN": 0.94, "HSE06": 0.99, "DD-PBE0": 0.98, "HISS": 1.16, "HSE06, relaxed": 0.98}, "most": {"r²SCAN": 2.41, "HSE06": 2.45, "DD-PBE0": 2.46, "HISS": 2.67, "HSE06, relaxed": 2.37}, "note": "In r²SCAN the defect would probably ionise first at 1 of them."}, "log10 of the rate per second of the lowest hop found at charge +1 (H moves among the metals), at 100 °C": {"sites": 4, "mean": {"r²SCAN": -9.6, "HSE06": -9.6, "DD-PBE0": -9.7, "HISS": -11.7, "HSE06, relaxed": -9.1}, "standard_deviation": {"r²SCAN": 7.6, "HSE06": 7.4, "DD-PBE0": 7.5, "HISS": 7.7, "HSE06, relaxed": 6.9}}, "log10 of the rate per second of the lowest hop found at charge +1 (H moves among the metals), at 250 °C": {"sites": 4, "mean": {"r²SCAN": -3.0, "HSE06": -3.0, "DD-PBE0": -3.0, "HISS": -4.4, "HSE06, relaxed": -2.6}, "standard_deviation": {"r²SCAN": 5.2, "HSE06": 5.0, "DD-PBE0": 5.0, "HISS": 5.2, "HSE06, relaxed": 4.7}}, "log10 of the rate per second of the lowest hop found at charge +1 (H moves among the metals), at 400 °C": {"sites": 4, "mean": {"r²SCAN": 0.7, "HSE06": 0.7, "DD-PBE0": 0.7, "HISS": -0.4, "HSE06, relaxed": 1.0}, "standard_deviation": {"r²SCAN": 3.8, "HSE06": 3.7, "DD-PBE0": 3.7, "HISS": 3.8, "HSE06, relaxed": 3.4}}}